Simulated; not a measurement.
{"formula": "Ni5Ir", "space_group": "Amm2", "property": "electric field gradients and quadrupole couplings", "method": {"name": "r²SCAN", "program": "our DFT code", "known_error": "These runs use our DFT code's usual PAW data, as the ground state did."}, "notes": ["The gradients are for atoms at rest. Vzz is the tensor's principal value of largest size. A coupling is the size of eQVzz/h, for the isotope's tabulated quadrupole moment Q (Stone, IAEA, INDC(NDS)-0833, 2021). A site's number counts its element's sites in the structure's order.", "Spin–orbit coupling is left out, which can move the gradients at and beside Ir. In our tests it moved some heavy elements' by next to nothing, and Bi's in Bi₂Se₃ by over half.", "The gradients are those of the magnetic state, whose order, uneven filling of the orbitals or slight distortion can give a site a gradient or an asymmetry that the structure's symmetry forbids. Where it makes a site's atoms differ, the largest is given. An NQR line leaves out the hyperfine field of that order, which would split it.", "The remaining notes are on the crystal's structure and ground state.", "The magnetic orders were compared without spin–orbit coupling, which is strong on Ir, and can change which is lowest.", "r²SCAN can give a metal moments that are too large, or that the real one lacks, and can choose the wrong order."], "caution": "Some of these results are doubtful; see the notes after them.", "values": {"sites": {"Ni1": {"Vzz_1e21_V_per_m2": 1.96, "asymmetry": 0.59, "isotope": "61Ni", "quadrupole_coupling_size_MHz": 7.7, "highest_NQR_line_MHz": 4.07}, "Ni2": {"Vzz_1e21_V_per_m2": 0.46, "asymmetry": 0.2, "isotope": "61Ni", "quadrupole_coupling_size_MHz": 1.79, "highest_NQR_line_MHz": 0.903}, "Ni3": {"Vzz_1e21_V_per_m2": 0.64, "asymmetry": 0.22, "isotope": "61Ni", "quadrupole_coupling_size_MHz": 2.51, "highest_NQR_line_MHz": 1.27}, "Ni4": {"Vzz_1e21_V_per_m2": 0.21, "asymmetry": 0.45, "isotope": "61Ni", "quadrupole_coupling_size_MHz": 0.823, "highest_NQR_line_MHz": 0.426}, "Ni5": {"Vzz_1e21_V_per_m2": -0.68, "asymmetry": 0.83, "isotope": "61Ni", "quadrupole_coupling_size_MHz": 2.67, "highest_NQR_line_MHz": 1.48}, "Ir": {"Vzz_1e21_V_per_m2": -7.18, "asymmetry": 0.04, "Vzz_axis": "along b (towards a neighbouring Ir)", "isotope": "191Ir", "quadrupole_coupling_size_MHz": 142, "highest_NQR_line_MHz": 70.9}}}, "structure": {"cell": {"a": 4.107, "b": 2.55, "c": 12.996}, "sites": [["Ni", "2a", 0, 0, 0], ["Ni", "2a", 0, 0, 0.3245], ["Ni", "2a", 0, 0, 0.6598], ["Ni", "2b", 0.5, 0, 0.2161], ["Ni", "2b", 0.5, 0, 0.5548], ["Ir", "2b", 0.5, 0, 0.885]], "relaxed_in": "r²SCAN", "starting_structure": "a calculated one from the Alexandria database"}, "ground_state": {"method": "r²SCAN", "program": "our DFT code", "energy_above_hull_meV_per_atom": 61, "magnetic_order": "ferromagnetic"}, "notes_on_the_results": {"notes": ["By Löwdin's projections in our DFT code, Ir's d orbitals hold 8.03 electrons, and dxy + dx²−y² − (dxz + dyz)/2 − dz² is +0.11, with z along the axis of Vzz. These counts move charge from anions to cations, so they compare only between sites with like neighbours, and to about 0.03 electron. A positive imbalance makes Vzz more positive, but uneven p orbitals, which aren't counted, often outweigh it.", "The gradient at Ir is less sure than the known error says.", "The gradient at Ni1, Ni2, Ni3, Ni4 and Ni5 is less sure than the known error says. In our repeats of gradients over 0.3 × 10²¹ V/m² that passed our other checks, our DFT code's and VASP's sizes differed by over a quarter at 17 of 48 sites of Ni, against 4% of the sites of most other elements.", "At Ni1, Ni2, Ni3, Ni4 and Ni5, a coarser mesh of k-points may change the gradient by up to a quarter, or by 0.04 × 10²¹ V/m² where it is small.", "Where the asymmetry is near 1, Vzz's sign and axis say little.", "The remaining notes are on the crystal's structure and ground state.", "Another structure of this formula, one from Alexandria in space group C2/m, lies 46 meV per atom below the crystal."]}, "run_times": {"this_property": ["Our DFT code, r²SCAN single point with electric field gradients (6 atoms, 6,000 k-points, spin-polarised): 2.3 min on 16 vCPUs (Intel Xeon).", "Our DFT code, r²SCAN single point with electric field gradients on a coarser k-mesh as a check (6 atoms, 2,880 k-points, spin-polarised): 2.5 min on 16 vCPUs (Intel Xeon).", "Our DFT code, r²SCAN single point (6 atoms, 1,280 k-points, spin-polarised): 6.5 min on 4 vCPUs (Intel Xeon).", "Together these used 1.7 vCPU-hours."]}}